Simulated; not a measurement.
{"material": "amorphous Ge₃₁Sb₂₃Te₂₄Se₂₂", "family": "selector and phase-change alloys", "design": {"base": "Ge", "second": "Sb", "second_percent": 23, "third": "Te", "third_percent": 24, "fourth": "Se", "fourth_percent": 22}, "nominal_atomic_percent": {"Ge": 31.0, "Sb": 23.0, "Se": 22.0, "Te": 24.0}, "method": "One cell of this glass, which learned potentials quenched from the melt and DFT then relaxed. One cell's values scatter about the glass's. The melts were cooled under a load, which was chosen to bring six trial glasses near their measured densities. So fast a quench leaves more disorder than a real glass has, and the composition may really crystallise or unmix. VASP then calculated the cells in r²SCAN+rVV10 at one k-point, without spin. A cell counts as relaxed if no force is over 0.15 eV/Å. A learned potential proposes how the ions follow a strain or a field, and directions in which it slides are pinned. That can leave one cell's modulus a fifth too high. The moduli are Voigt's averages, an upper bound. Neighbours are counted within 0.4 Å of the sum of their covalent radii but not across four-membered rings, and their means are over the atoms. The mean bond length averages each kind of bond's median. The formation energy is from the elements' crystals and molecules, whose runs had their own cutoff and k-meshes, with no correction. The electrons' responses are plain r²SCAN's. The spectrum is of independent electrons on a finer mesh, with the empty bands raised by HSE06's shift. Tauc's line is fitted where α is 100,000 to 400,000 per cm. The index is at 1550 nm, from that spectrum alone. The index leaves out the defects' absorption, below the Tauc gap or under 0.25 eV in r²SCAN. A nearly gapless cell's index can be a fifth from the others'.", "check_against_measurements": {"summary": "Against measurements on chalcogenide films and glasses, this method's mean error, and its root-mean-square error in a change, were: density 3% low and 4% (32 cases, and 1 with no value); Young's modulus 14% low and 20% (32 cases); index 7% high and 11% (18 cases); dielectric constant κ 4% high and 24% (8 cases, and 2 with no value); Tauc gap 22% low and 29% (27 cases). Over amorphous materials of all sorts, they were 1% high and 2% for 50 bond lengths, and 1% high and 13% for 53 coordination numbers. Between like materials the Tauc gap did no better than predicting no change. There were too few cases to judge dielectric constant κ. No formation energy or thermal conductivity was compared.", "properties": {"density": {"bar": "met", "least_change_taken_as_resolved": "10%"}, "Young's modulus": {"bar": "missed, with an error in a change of 20%, against a bar of 13% and 44% for predicting no change", "least_change_taken_as_resolved": "22%"}, "refractive index": {"bar": "missed, with an error in a change of 11%, against a bar of 3.5% and 22% for predicting no change", "least_change_taken_as_resolved": "13%"}, "mean bond length": {"bar": "missed, with an error in a change of 2.7% among films, against a bar of 2% and 22% for predicting no change", "least_change_taken_as_resolved": "4%"}, "mean coordination number": {"bar": "missed, with an error in a change of 13% (15% among films), against a bar of 10% and 69% for predicting no change", "least_change_taken_as_resolved": "17%"}}, "failed": {"Tauc gap, between like materials": "an error in a change of 29%, against a bar of 9% and 24% for predicting no change"}}, "atoms_in_the_cell": {"Ge": 32, "Sb": 24, "Se": 23, "Te": 25}, "density_g_per_cm3": 5.287, "youngs_modulus_gpa": 24.184, "mean_coordination": 2.865, "mean_bond_length_angstrom": 2.655, "formation_energy_ev_per_atom": 0.001, "refractive_index": 4.298, "tauc_gap_ev": 0.667, "bulk_modulus_gpa": 19.939, "shear_modulus_gpa": 9.317, "hse06_gap_between_levels_at_gamma_ev": 0.763, "failures": ["It gave no response to a field. The electrons didn't reach self-consistency."], "structure_from_the_learned_potential": {"cubic_cell_side_angstrom": 14.64, "positions_angstrom": {"Ge": [[1.631, 6.314, 13.83], [7.092, 5.403, 9.715], [1.119, 7.848, 1.915], [9.526, 11.41, 4.747], [9.48, 9.907, 8.55], [3.553, 12.032, 4.443], [0.966, 8.339, 4.473], [1.875, 12.722, 12.382], [13.458, 0.529, 13.684], [11.983, 8.64, 14.453], [12.496, 8.184, 6.777], [3.624, 9.341, 6.499], [11.354, 14.562, 12.561], [7.454, 3.571, 12.75], [9.079, 5.89, 3.942], [14.127, 11.532, 5.608], [9.715, 12.007, 7.199], [8.099, 9.427, 5.485], [7.702, 9.167, 0.406], [3.67, 9.99, 0.965], [8.047, 12.863, 2.11], [13.585, 7.779, 10.85], [0.695, 9.073, 12.012], [2.132, 2.259, 12.956], [4.238, 1.316, 11.865], [1.857, 0.527, 4.706], [2.911, 5.76, 6.747], [11.227, 7.207, 3.74], [9.118, 4.135, 2.149], [5.007, 2.486, 4.92], [1.058, 2.194, 1.508], [7.872, 7.916, 11.71]], "Sb": [[3.631, 12.374, 7.166], [12.389, 3.237, 11.268], [9.113, 5.251, 14.343], [9.711, 1.175, 14.254], [7.472, 2.044, 2.322], [10.065, 1.39, 8.252], [13.793, 2.274, 7.637], [7.766, 1.313, 5.131], [11.545, 3.469, 5.142], [0.114, 9.569, 14.611], [12.317, 12.058, 10.473], [7.471, 14.395, 13.116], [5.514, 7.375, 12.863], [0.51, 4.15, 11.1], [2.515, 4.358, 2.137], [6.792, 6.64, 0.744], [6.441, 7.374, 7.963], [1.53, 12.151, 0.342], [4.502, 2.332, 9.39], [13.541, 13.274, 0.93], [12.451, 0.728, 9.741], [14.514, 6.149, 8.978], [8.432, 13.667, 8.877], [7.203, 2.98, 8.677]], "Se": [[0.205, 5.596, 1.908], [2.445, 7.482, 11.784], [5.484, 3.678, 2.785], [9.37, 8.01, 7.077], [8.552, 2.241, 11.06], [9.679, 12.48, 10.816], [3.291, 4.37, 14.204], [9.11, 6.088, 10.805], [11.361, 3.39, 2.559], [1.293, 2.85, 8.94], [2.539, 2.724, 5.262], [11.592, 6.778, 1.411], [6.321, 13.323, 0.6], [3.394, 7.456, 1.06], [3.576, 14.203, 3.394], [12.946, 6.249, 5.119], [8.835, 10.573, 2.025], [3.339, 7.474, 4.828], [6.12, 10.275, 6.648], [5.919, 1.834, 13.689], [9.242, 4.479, 5.864], [2.463, 0.729, 0.278], [5.63, 4.745, 11.564]], "Te": [[12.226, 12.535, 7.643], [3.675, 7.685, 8.654], [14.312, 0.946, 3.36], [7.104, 9.55, 9.799], [1.313, 10.934, 3.555], [0.391, 9.499, 7.16], [7.084, 13.246, 4.573], [7.054, 7.496, 4.049], [10.654, 0.629, 5.529], [1.07, 13.669, 6.793], [11.463, 9.304, 10.292], [13.81, 2.986, 14.497], [4.348, 13.339, 11.718], [11.805, 12.108, 13.646], [12.702, 6.473, 12.885], [5.089, 0.208, 7.524], [5.439, 4.633, 6.556], [0.503, 0.185, 11.648], [12.158, 4.545, 8.655], [10.153, 14.405, 2.012], [1.219, 11.08, 10.446], [5.68, 10.208, 13.735], [9.44, 9.365, 13.137], [5.219, 10.53, 3.137], [11.854, 9.682, 4.475]]}}, "structure_relaxed_by_dft": {"cubic_cell_side_angstrom": 14.767, "positions_angstrom": {"Ge": [[1.704, 6.087, 14.167], [6.908, 5.546, 9.779], [1.171, 7.689, 2.122], [9.326, 11.765, 4.886], [9.197, 10.174, 8.744], [3.514, 12.042, 4.521], [0.757, 8.346, 4.579], [2.185, 12.716, 12.651], [13.746, 0.366, 13.595], [12.173, 8.846, 0.0], [12.873, 8.483, 7.236], [3.327, 9.433, 6.715], [11.565, 14.748, 12.447], [7.467, 3.715, 12.803], [9.204, 6.072, 3.933], [14.159, 11.899, 5.753], [9.255, 12.23, 7.337], [7.895, 9.66, 5.449], [7.91, 9.384, 0.305], [3.639, 9.847, 1.133], [8.323, 13.0, 1.951], [13.719, 8.13, 11.085], [1.049, 8.834, 12.21], [2.153, 2.136, 13.063], [4.387, 1.322, 12.045], [1.857, 0.543, 4.723], [2.804, 5.727, 6.891], [11.413, 7.337, 3.923], [9.272, 4.338, 2.081], [5.08, 2.504, 4.912], [1.113, 2.005, 1.489], [7.804, 8.108, 11.755]], "Sb": [[3.589, 12.516, 7.249], [12.441, 3.351, 11.139], [9.197, 5.306, 14.296], [10.037, 1.287, 14.306], [7.663, 2.204, 2.313], [10.208, 1.495, 8.168], [13.907, 2.67, 7.474], [8.032, 1.372, 5.097], [11.709, 3.622, 5.019], [0.235, 9.306, 0.005], [12.223, 11.909, 10.351], [7.791, 14.71, 13.144], [5.518, 7.533, 13.031], [0.502, 4.092, 11.105], [2.608, 4.129, 2.231], [6.989, 6.828, 0.656], [6.304, 7.591, 7.985], [1.479, 11.953, 0.394], [4.532, 2.138, 9.473], [13.688, 13.261, 0.74], [12.664, 0.91, 9.556], [14.718, 6.361, 9.334], [8.452, 14.067, 9.091], [7.142, 3.089, 8.754]], "Se": [[0.317, 5.415, 2.136], [2.433, 6.889, 11.957], [5.65, 3.787, 2.844], [9.061, 8.318, 7.115], [8.575, 2.443, 11.102], [9.681, 12.579, 10.865], [3.32, 4.163, 14.342], [8.978, 6.245, 10.818], [11.483, 3.451, 2.429], [1.308, 2.985, 8.856], [2.572, 2.764, 5.173], [12.045, 6.983, 1.655], [6.672, 13.392, 0.342], [3.468, 7.28, 1.324], [3.51, 14.191, 3.442], [12.916, 6.007, 5.223], [9.074, 10.681, 2.02], [3.15, 7.601, 5.021], [5.86, 10.304, 6.695], [6.127, 1.924, 13.849], [9.332, 4.485, 5.756], [2.529, 0.569, 0.221], [5.591, 4.871, 11.745]], "Te": [[11.863, 12.639, 7.61], [3.508, 7.678, 8.794], [14.439, 0.823, 3.36], [6.808, 9.719, 9.894], [1.211, 10.949, 3.772], [0.191, 10.158, 7.647], [7.143, 13.461, 4.354], [7.068, 7.59, 3.983], [10.741, 0.49, 5.538], [1.109, 13.974, 6.897], [11.476, 9.168, 9.883], [14.049, 2.822, 14.566], [4.598, 13.493, 11.862], [11.83, 12.274, 13.595], [12.811, 6.75, 13.105], [5.271, 0.075, 7.583], [5.384, 4.664, 6.594], [0.538, 14.444, 11.554], [12.334, 4.835, 8.684], [10.405, 14.562, 1.908], [2.576, 10.635, 11.12], [5.634, 10.297, 14.051], [9.539, 9.522, 13.02], [5.267, 10.701, 3.113], [11.9, 9.742, 4.902]]}}, "run_times": ["melt and quench on a learned NEP in LAMMPS, and an anneal on PET-MAD-S 1.6, 6 runs (96 to 104 atoms): 795 to 1,562 s each on 4 vCPUs (AMD EPYC, Intel Xeon).", "r²SCAN+rVV10 relaxation in VASP, 6 runs (96 to 104 atoms): 963 to 1,414 s each on 16 vCPUs (AMD EPYC, Intel Xeon).", "r²SCAN response to a field in VASP, 2 runs (96 to 104 atoms): 1,403 to 2,972 s each on 16 vCPUs (AMD EPYC, Intel Xeon).", "r²SCAN+rVV10 force constants in VASP, 2 runs (96 to 104 atoms): 518 to 734 s each on 16 vCPUs (AMD EPYC, Intel Xeon).", "r²SCAN+rVV10 elastic constants in VASP, 6 runs (96 to 104 atoms): 701 to 1,846 s each on 16 vCPUs (AMD EPYC, Intel Xeon).", "HSE06 levels in VASP, 4 runs (96 to 104 atoms): 157 to 261 s each on 16 vCPUs (AMD EPYC).", "r²SCAN optical spectrum in VASP, 4 runs (96 to 104 atoms): 487 to 927 s each on 16 vCPUs (AMD EPYC).", "r²SCAN response to a field in VASP, with no result, 2 runs: 70 to 6,429 s each on 16 vCPUs (AMD EPYC, Intel Xeon)."]}